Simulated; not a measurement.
{"formula": "CaPbBr4", "space_group": "C2/m", "property": "orbital make-up of the electronic states", "method": {"name": "r²SCAN+rVV10, with Löwdin's projections of the states", "program": "our DFT code", "known_error": "In our tests on 61 crystals, our DFT code and VASP agreed within 0.05 eV on a centre and 1 point on a share nine times in ten, but another choice of orbitals often changes a share by 10 to 60% of itself, and typically moves a centre by 0.1 eV, or by 0.3 for an early metal's d and 0.7 for a metal's p."}, "notes": ["Our DFT code projects the states on free atoms' orbitals, made orthogonal by Löwdin's method, and our own script averages over energy, so counts and shares are approximate.", "A shell's centre is the mean energy of the middle 80% of its filled states, over all its element's atoms, and its marks are the means around their 10% and 90% points. Its count includes its share of the bonds, so a formally empty shell has one too.", "Energies are from the valence-band top, and states are counted down to −17 eV. A shell may have gaps between its marks, so its centre is a mean and needn't be a level. Weight in a distant band can pull a mark far out, and the centre too.", "The shares of the highest filled and the lowest empty state are means over any states that are degenerate with them. Those within 0.3 eV can differ, since a flatter band nearby can outweigh that state.", "The rest of the states lies in shells that aren't named, such as most elements' outer s, or in no orbital, as between the atoms. Most metals' empty p shells aren't projected on, so their neighbours' counts and shares take in part of that weight.", "The empty d shell of Ca is projected on for the shares, and not for the counts.", "The d shell of Ca is wide enough to take in part of the neighbours' states, so its weight in the filled states can be too high.", "These states are calculated without spin–orbit coupling, which would split Br 4p and Pb 6p.", "The remaining notes are on the crystal's structure and ground state.", "Without spin–orbit coupling, the gap in r²SCAN+rVV10 of a halide of Tl or Pb is typically about 10% too narrow.", "With spin–orbit coupling a gap in r²SCAN+rVV10 is usually too narrow, so it needn't be nearer the real one than the gap without."], "structure": {"cell": {"a": 14.531, "b": 4.293, "c": 7.539, "beta": 120.66}, "sites": [["Ca", "2a", 0, 0, 0], ["Pb", "2d", 0, 0.5, 0.5], ["Br", "4i", 0.1301, 0, 0.8106], ["Br", "4i", 0.3736, 0, 0.7198]], "relaxed_in": "r²SCAN+rVV10", "starting_structure": "a calculated one, made by putting other elements into a structure from the Materials Project or the Crystallography Open Database and relaxing it with the learned potential PET-OMat"}, "values": {"filled_shells": {"Pb 6s": {"electrons_per_atom": 2.0, "centre_eV": -6.41, "lower_mark_eV": -7.6, "upper_mark_eV": -0.4}, "Pb 6p": {"electrons_per_atom": 1.4, "centre_eV": null, "lower_mark_eV": null, "upper_mark_eV": -1.8}, "Br 4p": {"electrons_per_atom": 5.5, "centre_eV": -1.76, "lower_mark_eV": -2.8, "upper_mark_eV": -0.8}}, "shares_within_0.3_eV_of_the_valence_band_top_percent": {"Br 4p": 80, "Pb 6s": 17, "Ca 3d": 2, "the rest": 1}, "shares_within_0.3_eV_of_the_conduction_band_bottom_percent": {"Pb 6p": 77, "Br 4p": 10, "Ca 3d": 1, "the rest": 12}, "shares_of_the_highest_filled_state_percent": {"Br 4p": 82, "Pb 6s": 17, "the rest": 1}, "shares_of_the_lowest_empty_state_percent": {"Pb 6p": 80, "Br 4p": 8, "the rest": 12}}, "ground_state": {"method": "r²SCAN+rVV10", "program": "our DFT code", "energy_above_hull_meV_per_atom": 21, "magnetic_order": "none"}, "notes_on_the_results": {"notes": ["Part of Pb 6p lies far down, among the s bands, which pull its lower mark down to −14.0 eV, and can pull its centre too, which comes out at −3.75 eV, so neither is given as a value."]}, "run_times": {"this_property": ["Our DFT code, r²SCAN+rVV10 single point with density of states, 2 runs (6 atoms, 144 k-points, 1,764-point k-mesh for the density of states): 11 to 21 s each on 16 vCPUs.", "Of these, the runs added for the analysis of the shells (methods run: r²SCAN+rVV10) used 2.9 vCPU-minutes.", "Of these, the runs added for the analysis of the band edges (methods run: r²SCAN+rVV10) used 5.6 vCPU-minutes.", "A calculation may also rest on runs that weren't added for it."]}}